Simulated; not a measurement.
{"formula": "ZnCo2O4", "space_group": "Fd-3m", "property": "relaxed structure and ground state", "method": {"name": "r²SCAN", "program": "dft", "in_general": "The crystal is relaxed with density functional theory in a plane-wave PAW code, using r²SCAN, a meta-GGA functional, with spin. DFT starts from a learned potential's guess (PET-MAD or PET-OMat) where that lies near the starting structure, and from the starting structure too where the guess goes far. A few collinear magnetic orders are tried wherever a moment survives, and the relaxation keeps the starting symmetry unless such an order lowers it. All this is at 0 K, for perfectly ordered crystals, without zero-point energy, spin–orbit coupling, a Hubbard U or long-range dispersion forces."}, "values": {"volume_Å3_per_atom": 9.35, "density_g_per_cm3": 6.27, "formation_energy_eV_per_atom": -1.5, "cohesive_energy_eV_per_atom": 4.68, "band_gap_eV": 1.65, "least_direct_gap_eV": 1.66, "magnetic_order": "none"}, "structure": {"origin_choice": 2, "cell": {"a": 8.06}, "sites": [["Zn", "8a", 0.125, 0.125, 0.125], ["Co", "16d", 0.5, 0.5, 0.5], ["O", "32e", 0.2641, 0.2641, 0.2641]], "relaxed_in": "r²SCAN", "starting_structure": "a calculated one from the Materials Project", "before_relaxation": {"space_group": "Fd-3m", "origin_choice": 2, "cell": {"a": 8.067}, "sites": [["Zn", "8a", 0.125, 0.125, 0.125], ["Co", "16d", 0.5, 0.5, 0.5], ["O", "32e", 0.2641, 0.2641, 0.2641]]}}, "notes_on_the_results": {"notes": ["Relaxed ZnCo₂O₄: space group Fd-3m, 14 atoms in the primitive cell, 9.35 Å³ per atom, 6.27 g/cm³", "Neighbours: Zn has 4 O at 1.94 Å [ZnO₄ tetrahedron]. Co has 6 O at 1.91 Å [CoO₆ octahedron, angles 83 to 97°]. O has 3 Co at 1.91 Å and 1 Zn at 1.94 Å. The shortest Co–Co distance is 2.85 Å, Zn–Co 3.34 Å and Zn–Zn 3.49 Å.", "Formation energy: −1.500 eV per atom, from hcp Zn (space group P6_3/mmc), ferromagnetic fcc Co (space group Fm-3m, lower in r²SCAN than its usual form) and O₂ molecules.", "Magnetism: no moments. No lower state came from starting with parallel or opposed spins.", "Band gap (r²SCAN): 1.65 eV, indirect, from X to a point near k = (0.89, 0, 0). At their nearest, the two edges' k-points lie 0.09 Å⁻¹ apart. The least direct gap is 1.66 eV, at a point near k = (0.97, 0, 0). Here k is in the reciprocal axes of the conventional cell."]}, "run_times": {"this_calculation": ["r²SCAN single point, 8 runs: from 3 s (14 atoms, 4×4×4 k-mesh, light settings) to 24 s (28 atoms, 64 k-points, spin-polarised, light settings) on 4 vCPUs (AMD EPYC), summing to 92 s.", "r²SCAN relaxation (14 atoms, 4×4×4 k-mesh, 4 steps): 5 s on 4 vCPUs (AMD EPYC).", "r²SCAN single point with band energies, 3 runs (14 atoms, 4×4×4 k-mesh): from 4 s (bands at 7 k-points) to 6 s (bands at 34 k-points) on 4 vCPUs (AMD EPYC), summing to 15 s.", "Together these used 7.5 vCPU-minutes."]}}